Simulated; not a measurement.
{"formula": "KCoF3", "space_group": "Pm-3m", "property": "the elastic constants, and the bulk, shear and Young's moduli", "method": {"name": "small strains, starting from the crystal as relaxed in AM05", "program": "VASP 6.6.1", "run_in": "AM05", "as_run": ["VASP strained the relaxed crystal, in AM05."], "in_general": "The cell is strained slightly along each independent direction, its atoms are relaxed, and the elastic constants are read from the stresses, in the ground state's own method and magnetic order. The moduli are Hill's means for a dense polycrystal at 0 K. They say how a perfect crystal gives at first, and nothing of when it yields or breaks. Our DFT code, VASP or ABINIT gives the forces and stresses, and our own scripts fit the constants to them. Outside our DFT code they also relax the atoms, and they correct VASP's stress for its cutoff.", "caveats": ["The ground state's runs didn't search the filling of the open d or f shell, so a state of lower energy, perhaps with a gap, may have been missed."]}, "notes": ["VASP strained the relaxed crystal, in AM05."], "structure": {"cell": {"a": 4.045}, "sites": [["K", "1a", 0, 0, 0], ["Co", "1b", 0.5, 0.5, 0.5], ["F", "3c", 0, 0.5, 0.5]], "relaxed_in": "AM05", "starting_structure": "a measured one from the Crystallography Open Database"}, "values": {"bulk_modulus_in_GPa": 78, "shear_modulus_in_GPa": 33, "Young's_modulus_in_GPa": 88}, "notes_on_the_results": {"notes": ["Elastic constants in GPa (atoms relaxed under strains of about 2%, averaged over magnetic domains): C₁₁ = 131, C₁₂ = 51.3, C₄₄ = 29.7.", "A polycrystal, by Hill's mean: bulk modulus 78.0 GPa, shear modulus 33.5 GPa, Young's modulus 87.8 GPa, Poisson's ratio 0.31."]}, "run_times": {"this_calculation": ["The learned potential PET-OMat, finite-difference Hessian to precondition DFT's relaxation, 5 runs (10 atoms): 1 s each on 4 vCPUs (Intel Xeon), summing to 5 s.", "VASP, AM05 relaxation in a fixed cell for the elastic constants, 5 runs (10 atoms, 1,500 k-points, spin-polarised, 1 step): 5.2 min to 3.6 h each on 16 vCPUs, summing to 5.3 h.", "Together these used 84 vCPU-hours."]}}